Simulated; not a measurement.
{"formula": "HoRu2SiC", "space_group": "Cmcm", "property": "plasma frequency and Fermi velocity", "method": {"name": "r²SCAN", "program": "Our DFT code and BoltzTraP2 26.3.1", "known_error": "In our tests on 28 metals, its plasma frequencies missed the measured ones by 13% in the median and were mostly too high, most of all in the magnets Fe and FeSn, at 1.7 and 2.6 times the measured."}, "notes": ["BoltzTraP2 interpolated the bands from 1680 irreducible k-points. The sums over the Fermi surface are at 300 K, without spin–orbit coupling. The plasma frequency is Drude's, unscreened. All electrons are taken to have one mean free path λ, which isn't calculated. Correlations that make electrons heavier are left out.", "The remaining notes are on the crystal's structure and ground state.", "Ho is calculated as trivalent, with its 4f electrons held in the core, so their moment and levels are left out. Its PAW file is pslibrary's, regenerated with an added f projector that was set by agreement with VASP."], "structure": {"cell": {"a": 3.772, "b": 11.056, "c": 7.097}, "sites": [["Ho", "4c", 0, 0.4524, 0.25], ["Ru", "8f", 0, 0.1637, 0.0565], ["Si", "4c", 0, 0.7309, 0.25], ["C", "4a", 0, 0, 0]], "relaxed_in": "r²SCAN", "starting_structure": "a calculated one from the Materials Project"}, "values": {"plasma_frequency_eV": 3.46, "rms_fermi_velocity_1e5_m_per_s": 3.95, "resistivity_times_mean_free_path_1e-16_ohm_m2": 17.2, "lowest_plasma_frequency_eV": 2.9, "highest_plasma_frequency_eV": 3.93, "resistivity_times_mean_free_path_along_best_axis_1e-16_ohm_m2": 13.5, "resistivity_times_mean_free_path_along_worst_axis_1e-16_ohm_m2": 22.5}, "ground_state": {"method": "r²SCAN", "program": "our DFT code", "energy_above_hull_meV_per_atom": 0, "magnetic_order_without_4f_moments": "none"}, "notes_on_the_results": {"notes": ["The plasma frequency is 3.93 eV along c, 3.47 along a and 2.90 along b, with a root mean square of 3.46. On their own k-mesh, these sums have 0.44 states per eV and atom at the Fermi level.", "The resistivity times λ is 13.5 × 10⁻¹⁶ Ω m² along c, 17.7 along a and 22.5 along b, with a harmonic mean of 17.2."]}, "run_times": {"this_property": ["Our DFT code, r²SCAN single point with band energies, 7 runs (10 atoms, 288 k-points): from 9 s (bands at 102 k-points) to 31 s (bands at 1,680 k-points) on 16 vCPUs (AMD EPYC), summing to 1.9 min.", "BoltzTraP2, band interpolation and Boltzmann transport, 4 runs (10 atoms, 5 bands): from 4 s (102 irreducible k-points) to 17 s (1,680 irreducible k-points) on 4 vCPUs (AMD EPYC), summing to 30 s.", "Together these used 32 vCPU-minutes."]}}